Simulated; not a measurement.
{"formula": "YPt2O6", "space_group": "P-31m", "property": "Bader charges", "method": {"name": "r²SCAN, with Bader's analysis of the density", "program": "our DFT code", "known_error": "In our tests on over 100 crystals, our DFT code's and VASP's mean charges of an element differed by 0.01 e in the median, and by about 0.3 e at most, in perchlorates, where our DFT code's match a calculation with all the electrons."}, "notes": ["A Bader charge is not an oxidation state: in a salt it's usually smaller, and in an alloy it also counts how the atoms share the space.", "Our own script averages the atoms' charges, and gives any maximum of the density on a bond between two like atoms of a non-metal or metalloid to those atoms.", "Electrons between the atoms, as in an electride, count as an atom's unless the density has a maximum there.", "The values leave out spin–orbit coupling.", "The remaining notes are on the crystal's structure and ground state.", "Without a U, r²SCAN can turn an insulating oxide or halide with moments into a metal.", "r²SCAN can give a metal moments that are too large, or that the real one lacks, and can choose the wrong order."], "caution": "The crystal's structure or ground state is in some doubt; see the notes after the results.", "structure": {"cell": {"a": 5.212, "c": 4.793}, "sites": [["Y", "1a", 0, 0, 0], ["Pt", "2d", "1/3", "2/3", 0.5], ["O", "6k", 0.3546, 0, 0.2778]], "relaxed_in": "r²SCAN", "starting_structure": "a calculated one from the Alexandria database"}, "values": {"mean_charges_e": {"Y": 2.33, "Pt": 1.75, "O": -0.97}, "mean_basin_volumes_Å3": {"Y": 12.8, "Pt": 12.1, "O": 12.6}}, "ground_state": {"method": "r²SCAN", "program": "our DFT code", "energy_above_hull_meV_per_atom": 97, "magnetic_order": "ferromagnetic"}, "notes_on_the_results": {"notes": ["The remaining notes are on the crystal's structure and ground state.", "The Pt ions lie on a symmetry axis and, by a rough count from the net moment, may have their d level partly filled. Uniform strains that split it led to no clearly lower state, but no run started from a Jahn–Teller distortion that alternates from ion to ion. So r²SCAN could have missed a gap that needs such a distortion, or an order of the orbitals or charges.", "Spin–orbit coupling takes the ground state's density of states at the Fermi level from 0.57 to 0.82 per eV per atom. So large a change may come from a sharp peak, and is then unreliable.", "Spin–orbit coupling takes the ground state's largest spin moment from 0.16 to 0.09 μB."]}, "run_times": {"this_property": ["Our DFT code, r²SCAN single point with Bader charges (9 atoms, 1,100 k-points, spin-polarised): 22 s on 16 vCPUs (AMD EPYC)."]}}